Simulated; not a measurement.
{"formula": "SrMoO4", "space_group": "I4_1/a", "property": "sound speeds, the Debye temperature, and rough estimates of the thermal conductivity", "method": {"name": "Christoffel's equation for sound, starting from the crystal as relaxed in MS2", "program": "VASP 6.6.1", "run_in": "MS2", "by_quantity": ["Debye temperature, longitudinal speed of sound, transverse speed of sound: MS2, from the elastic constants"], "in_general": "The elastic constants, from strained cells in the ground state's own method, give the speeds and the Debye temperature. Cahill's model gives the conductivity of a glass, and Slack's formula a rough one for the crystal, with no scattering calculated and the anharmonicity guessed from Poisson's ratio. In our test on 51 measured crystals, with r²SCAN's elastic constants, Slack's was typically off by a factor of 2.6, either way. The ground state's own program gives the stresses. Our own scripts fit the elastic constants to them, and apply the published formulas."}, "values": {"longitudinal_sound_speed_of_a_polycrystal_in_km/s": 5.04, "shear_sound_speed_of_a_polycrystal_in_km/s": 2.74, "Debye_mean_of_the_sound_speeds_in_km/s": 3.04, "highest_sound_speed_in_any_direction_in_km/s": 5.55, "lowest_sound_speed_in_any_direction_in_km/s": 2.23, "acoustic_impedance_of_a_polycrystal_in_MRayl": 23.7, "Debye_temperature_from_the_elastic_constants_in_K": 370, "least_lattice_thermal_conductivity_at_300_K_by_Cahill's_model_in_W/(m_K)": 0.88, "lattice_thermal_conductivity_at_300_K_by_Slack's_formula_in_W/(m_K)": 3.5}, "structure": {"origin_choice": 2, "cell": {"a": 5.407, "c": 11.982}, "sites": [["Sr", "4a", 0, 0.25, 0.125], ["Mo", "4b", 0, 0.25, 0.625], ["O", "16f", 0.1381, 0.0135, 0.7066]], "relaxed_in": "MS2", "starting_structure": "a measured one from the Crystallography Open Database"}, "notes_on_the_results": {"notes": ["Sound, from the elastic constants by VASP's MS2: in a polycrystal 5.04 km/s lengthwise and 2.74 in shear, from a bulk modulus of 72.2 GPa, a shear modulus of 35.2 GPa and a density of 4.69 g/cm³. Its acoustic impedance is 23.7 MRayl.", "The three waves' speeds in km/s are 5.15, 3.03 and 2.74 along a; 4.75, 2.74 and 2.74 along c. Over all directions they range from 2.23 to 5.55.", "Debye temperature: 370 K, from a mean speed of 3.04 km/s, which is over the single crystal's directions and weights the slowest waves most.", "Cahill's model gives 0.88 W/(m K) at 300 K for the conductivity that its lattice would have as a glass, which is roughly the least that it could have.", "Slack's formula gives 3.5 W/(m K) at 300 K, for 12 atoms in the primitive cell and a Grüneisen parameter of 1.71, which is only guessed from Poisson's ratio, 0.29. No scattering of phonons was calculated."]}, "run_times": {"this_calculation": ["The learned potential PET-OMat, finite-difference Hessian to precondition DFT's relaxation, 5 runs (12 atoms): 13 to 16 s each on 4 vCPUs (AMD EPYC), summing to 74 s.", "VASP, MS2 relaxation in a fixed cell for the elastic constants, 5 runs (12 atoms, 128 k-points): from 96 s (2 steps) to 7.8 min (4 steps) on 16 vCPUs (AMD EPYC), summing to 25 min.", "Together these used 6.8 vCPU-hours."]}}